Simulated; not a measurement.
{"step": "CH3* + O* → CH2* + OH*", "face": "Rh(111)", "about": "Part of a network of reactions for the thermal atomic layer deposition of Rh on itself. The slab was cut from the crystal at rev-vdW-DF2's lattice (a = 3.811 Å), and is 6.6 Å thick, with its lowest 50% of atoms held. In rev-vdW-DF2's tests of this slab with Cl, CO and an adatom, a finer k-mesh than the energies' moved an energy of adsorption by up to 0.01 eV (0.6%), a wider cell (where the site was the same) by 0.04 eV (2.1%), and more held layers by 0.06 eV (3.0%), where the percentages are of those energies' mean size. The clean slab has no moment in rev-vdW-DF2, but r²SCAN+rVV10 has a magnetic state that is 3 meV an atom lower, which isn't used.", "method": "Plane-wave PAW DFT in our DFT code. rev-vdW-DF2 made the structures and vibrations, from starts that learned potentials proposed, and r²SCAN+rVV10, optB88-vdW and RPBE are single points on those structures. optB88-vdW is close kin to rev-vdW-DF2, so their agreement shows little, and RPBE has no dispersion, so it binds large fragments too weakly. A star marks what is adsorbed. Each fragment is alone in its cell on a clean face, where a film that grows is crowded and rough. Energies are electronic, with no zero-point energy unless they say so. The slab is Rh64, with its lowest 32 atoms held, in a cell of 1.01 nm² by 22.5 Å, with a dipole correction. Its k-mesh is 2×2 shifted for structures and 3×3 shifted for energies, which are extrapolated from a Gaussian smearing of 0.2 eV. Each energy had a search for lower electronic states. rev-vdW-DF2's also tested for a magnet, and the other methods have spin only where it found one. Wavenumbers are with the slab held still, so by the reduced mass the stretch of a bond to one of its atoms is too low, by up to about half where that atom is much the lighter. Reactants and products are each at their lowest found, and apart, from runs that aren't among those timed here. Atoms count as bonded within 1.22 times the sum of their covalent radii plus 0.1 Å, and hollows of different stacking aren't told apart.", "search": "The learned potential PET-MAD began 18 scans and 40 guesses with the bonds half made, and refined the lowest, which it also tried at 24 other places. DFT tried 3 of the lowest paths, and a lower one may exist. Moves between sites and conformers are taken to be faster than the step. One calculator jumped between all these structures, which is the likely cause of any warning on its trajectory's energy.", "known_errors": ["Against 15 barriers of small molecules on Ru, Rh, Ir and NiAl, derived from measurements (three are those of functionals that match molecular beams, one of them RPBE), the mean absolute error was 0.41 eV (46% of the mean size) in rev-vdW-DF2, 0.50 (55%) in r²SCAN+rVV10, 0.35 (39%) in optB88-vdW and 0.16 (18%) in RPBE. On average rev-vdW-DF2 put the 7 from the gas 0.56 eV (77%) too low, the 5 splittings on the surface 0.29 eV (31%) too low and the 3 recombinations 0.28 eV (22%) too high. In rev-vdW-DF2, 29 differences between them of over 0.2 eV (0.87 on average) were 58% off, and 86% had the right sign. So rev-vdW-DF2 missed our pass mark (0.2 eV and 25%, with differences under 50% off and 85% right in sign). RPBE met it. Trends between faces are barely tested. No measured case had a halogen, a precursor or a large ligand, or was on Mo or a silicide.", "A random 162 steps were searched again on PET-MAD alone, about three times as hard and from another seed. In rev-vdW-DF2 its top was over 0.1 eV lower (about 14% of a typical barrier) in 24, and that much higher in 11. Only 10 of the lower ones were converged saddles that lead to the products, and those were at most 0.5 eV lower.", "As a test of the program alone, VASP made r²SCAN+rVV10 single points on the same structures for 1099 steps of smaller fragments without spin. Its barriers differed from our DFT code's by a mean 0.004 eV (0.6% of their mean size), and by at most 0.03."], "outcome": "The top is a saddle that was converged on DFT's forces, with a negative curvature along its mode. DFT relaxations from its two sides gave the structures before and after it. Those could stop at 0.05 eV/Å, so either may be a shelf and no true minimum.", "top_above_the_reactants_eV": {"rev-vdW-DF2": 1.31, "r²SCAN+rVV10": 1.38, "optB88-vdW": 1.37, "RPBE": 1.37, "range": "0.07 eV, 5% of their mean size (0.07 eV without RPBE)"}, "reaction_energy_eV": {"rev-vdW-DF2": 0.1, "r²SCAN+rVV10": 0.05, "optB88-vdW": 0.13, "RPBE": 0.16, "range": "0.11 eV, 100% of their mean size (0.08 eV without RPBE)", "signs": "agree"}, "rates": {"about": "By transition-state theory, at kT/h over the highest in free energy of the top and the two sides, with no tunnelling, diffusion or count of equivalent paths. Where two fragments meet, a constant is per site, and is to be multiplied by both coverages. The adsorbate's atoms vibrate harmonically on a rigid slab, with imaginary modes and those under 50 cm⁻¹ raised to that, which understates the entropy of what is loosely bound.", "°C": [200, 300, 400], "forward": {"rev-vdW-DF2_zero_point_change_to_the_top_eV": -0.14, "rev-vdW-DF2_prefactor_over_the_top_at_300_°C_per_s": "7.6e+12", "log10_rate_constant_per_s": {"rev-vdW-DF2": [0.4, 2.6, 4.2], "r²SCAN+rVV10": [-0.4, 2.0, 3.7], "optB88-vdW": [-0.3, 2.0, 3.7], "RPBE": [-0.3, 2.1, 3.7], "range": [0.8, 0.6, 0.5], "range_without_RPBE": [0.8, 0.6, 0.5]}}, "backward": {"rev-vdW-DF2_zero_point_change_to_the_top_eV": -0.11, "rev-vdW-DF2_prefactor_over_the_top_at_300_°C_per_s": "6.1e+12", "log10_rate_constant_per_s": {"rev-vdW-DF2": [1.1, 3.2, 4.6], "r²SCAN+rVV10": [-0.1, 2.2, 3.8], "optB88-vdW": [0.7, 2.9, 4.4], "RPBE": [1.0, 3.1, 4.6], "range": [1.2, 1.0, 0.8], "range_without_RPBE": [1.2, 1.0, 0.8]}}}, "in_rev-vdW-DF2": {"apart": {"CH3*": "C to 3 Rh", "O*": "O to 3 Rh", "CH2*": "C to 3 Rh; H to 1 Rh", "OH*": "O to 3 Rh"}, "along_the_path": {"before": {"eV_against_the_top_on_the_structures_mesh": -1.19, "parting_C1–H2_Å": 1.1, "forming_H2–O5_Å": 3.17, "bonded": "C to 2 Rh; H to 1 Rh; O to 3 Rh"}, "top": {"eV_against_the_top_on_the_structures_mesh": 0.0, "parting_C1–H2_Å": 1.45, "forming_H2–O5_Å": 1.32, "bonded": "C to 3 Rh; H to 1 Rh (×2); O to 3 Rh"}, "after": {"eV_against_the_top_on_the_structures_mesh": -1.08, "parting_C1–H2_Å": 2.85, "forming_H2–O5_Å": 0.98, "bonded": "C to 3 Rh; H to 1 Rh; O to 2 Rh"}}, "at_the_top": {"bonds_to_the_slab_Å": {"C1–Rh(s)": [2.11, 2.18, 2.24], "H2–Rh(s)": [1.89], "H4–Rh(s)": [1.98], "O5–Rh(s)": [2.02, 2.12, 2.21]}, "own_bonds_Å": {"C1–H3": 1.1, "C1–H4": 1.15}, "bader_charge_e": -0.84, "bader_charges_e": {"C1": -0.49, "H2": 0.36, "H3": 0.09, "H4": 0.04, "O5": -0.84}, "work_function_eV": {"clean": 5.43, "with_it": 5.18}, "d_band_centre_of_the_bonded_atoms_when_clean_eV": -1.77, "largest_move_of_a_slab_atom_Å": 0.1, "wavenumbers_cm-1": "1626i 191 233 274 338 432 476 505 567 735 1063 1287 1341 2481 2937", "structure_Å": "C1 0.00 0.00 1.55; H2 0.78 1.20 1.79; H3 0.25 -0.73 2.34; H4 -0.91 0.59 1.94; O5 1.19 2.40 1.43; Rh(s) 1.32 0.68 0.05; Rh(s) -0.08 -1.59 0.07; Rh(s) -1.48 0.74 0.04; Rh(s) -0.10 3.13 0.06; Rh(s) 2.65 3.09 0.06"}}, "run_times": ["a search for a fragment's poses with the learned potential PET-MAD (68 atoms): 104 s on 16 vCPUs (AMD EPYC).", "a search for a step's saddles with the learned potential PET-MAD (69 atoms): 902 s on 16 vCPUs (AMD EPYC).", "rev-vdW-DF2 search for a saddle and its ends in our DFT code, with the learned potential PET-MAD choosing the steps (69 atoms): 585 s on 16 vCPUs (AMD EPYC).", "rev-vdW-DF2 relaxation of a slab in our DFT code (64 atoms): 27 s on 16 vCPUs (AMD EPYC).", "rev-vdW-DF2 single point on a slab in our DFT code, with a search for lower electronic states, 3 runs (64 to 69 atoms): 21 to 254 s each on 16 vCPUs (AMD EPYC).", "r²SCAN+rVV10 single point on a slab in our DFT code, with a search for lower electronic states, 2 runs (64 to 69 atoms): 103 to 118 s each on 16 vCPUs (AMD EPYC).", "optB88-vdW single point on a slab in our DFT code, with a search for lower electronic states, 2 runs (64 to 69 atoms): 43 to 52 s each on 16 vCPUs (AMD EPYC).", "RPBE single point on a slab in our DFT code, with a search for lower electronic states, 2 runs (64 to 69 atoms): 26 to 35 s each on 16 vCPUs (AMD EPYC).", "rev-vdW-DF2 force constants of an adsorbate by finite differences in our DFT code (69 atoms): 414 s on 16 vCPUs (AMD EPYC)."]}